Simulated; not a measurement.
{"formula": "OsP2", "space_group": "Pnnm", "property": "relaxed structure and ground state", "method": {"name": "BLYP", "program": "dft", "in_general": "The crystal is relaxed with density functional theory in a plane-wave PAW code, using BLYP, a GGA functional, with spin. DFT starts from a learned potential's guess (PET-MAD or PET-OMat) where that lies near the starting structure, and from the starting structure too where the guess goes far. A few collinear magnetic orders are tried wherever a moment survives, and the relaxation keeps the starting symmetry unless such an order lowers it. All this is at 0 K, for perfectly ordered crystals, without zero-point energy, spin–orbit coupling, a Hubbard U or long-range dispersion forces."}, "values": {"volume_Å3_per_atom": 15.77, "density_g_per_cm3": 8.85, "formation_energy_eV_per_atom": -0.423, "band_gap_eV": 0.67, "least_direct_gap_eV": 0.85, "magnetic_order": "none"}, "structure": {"cell": {"a": 5.184, "b": 6.016, "c": 3.033}, "sites": [["Os", "2a", 0, 0, 0], ["P", "4g", 0.1643, 0.3732, 0]], "relaxed_in": "BLYP", "starting_structure": "a measured one from the Crystallography Open Database", "before_relaxation": {"space_group": "Pnnm", "cell": {"a": 5.101, "b": 5.902, "c": 2.918}, "sites": [["Os", "2a", 0, 0, 0], ["P", "4g", 0.1634, 0.3723, 0]]}}, "measured": ["Measured at an unlisted temperature: a = 5.101 Å, b = 5.902 Å and c = 2.918 Å (Acta Chemica Scandinavica A 31, 253, 1977; COD 9009916). The relaxed volume is 7.7% larger. In the measured cell, the relaxed fractional coordinates put every atom within 0.01 Å of its measured place."], "notes_on_the_results": {"notes": ["Relaxed OsP₂: space group Pnnm, 6 atoms in the primitive cell, 15.77 Å³ per atom, 8.85 g/cm³", "Neighbours: Os has 6 P (2 at 2.40 and 4 at 2.43 Å) and 2 Os at 3.03 Å [OsP₆ octahedron, angles 77 to 103°]. P has 1 P at 2.29 Å and 3 Os (1 at 2.40 and 2 at 2.43 Å).", "Formation energy: −0.423 eV per atom, from hcp Os (space group P6_3/mmc) and black P (space group Cmce; measured enthalpies start from red P or else from white P, which lies higher).", "Magnetism: no moments survive from a start with parallel spins.", "Band gap (BLYP): 0.67 eV, indirect, from a point near k = (0.01, 0.37, 0.18) to a point near k = (0, 0, 0.11). The least direct gap is 0.85 eV, at Γ. Here k is in the reciprocal axes of the conventional cell."]}, "run_times": {"this_calculation": ["The learned potential PET-MAD, first guess at the structure, which DFT may not use (6 atoms): 11 s on 4 vCPUs (AMD EPYC).", "BLYP single point, 3 runs (6 atoms): from 6 s (108 k-points, spin-polarised) to 7 s (360 k-points) on 4 vCPUs (Intel Xeon), summing to 20 s.", "BLYP relaxation (6 atoms, 216 k-points, 8 steps): 11 s on 4 vCPUs (Intel Xeon).", "BLYP single point with band energies, 3 runs (6 atoms, 250 k-points): from 6 s (bands at 45 k-points) to 11 s (bands at 234 k-points) on 4 vCPUs (Intel Xeon), summing to 23 s.", "Together these used 4.3 vCPU-minutes."]}}